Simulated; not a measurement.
{"series": "Core levels after adsorption of N2H4 on Ru(0001)", "what_changes": "how the surface is ended", "about": "These values are gathered from the members' own records, and the series may have further members that aren't given here. A pair of members is compared in the methods that have both. The methods disagree on it if two put it in opposite orders, each by more than any stated margin, and it's otherwise too close to tell if one is within that margin. Signs are counted likewise. A percentage is null where the mean size is within the margin. Agreement between methods doesn't show that they're right.", "quantities": [{"quantity": "N 1s binding energy from the Fermi level, in eV", "methods_and_checks": ["Plane-wave PAW DFT in VASP 6.6.1, as the difference of total energies with and without a core hole, corrected on a surface for the hole's periodic images. Each functional takes the same structure, which r²SCAN+rVV10 in our DFT code relaxed, mostly from a learned potential's proposal. Each element's binding energies are tied to one measured line, so the functionals' agreement on their size shows little, and it's their changes between members that test them. The runs have a frozen core, and on our test molecules r²SCAN's 2p shifts of Al, Si, P and S were on average 6 to 7% larger than all-electron PySCF's, by up to 0.6 eV, and some metals' were off by as large a share or more. A small shift whose initial- and final-state parts nearly cancel can be off by a larger one. A member with unlike atoms of an element gives the sort that its note names. Unless the quantity names an element, that atom can be of another element from one member to the next, as the one that binds comes first. Outside metals each face has its own zero, its vacuum level, so a change of binding energy between faces includes that of their potentials, and spectra wouldn't show it as it stands. Members can differ in their site and coverage, and their own records have the known errors."], "members": [{"member": "bare Ru(0001)", "note": "1s of N in N2H4, bonded to 2 H and N, and to Ru of the surface", "r²SCAN": 401.05, "RPBE": 400.97, "PBEsol": 401.01}, {"member": "Ru(0001), with a full layer of H in fcc hollows", "note": "1s of N in N2H4, bonded to 2 H and N, and to Ru of the surface", "r²SCAN": 400.33, "RPBE": 400.35, "PBEsol": 400.4}, {"member": "Ru(0001), with a quarter layer of O in hcp hollows (2×2)", "note": "1s of N in N2H4, bonded to 2 H and N, and to Ru of the surface", "r²SCAN": 400.41, "RPBE": 400.45, "PBEsol": 400.43}], "agreement": {"margin": 0.1, "all methods": {"on_each_member's_sign": {"agree": 3, "disagree": 0}, "on_each_pair's_order": {"agree": 2, "disagree": 0, "too_close_to_tell": 1}}, "RPBE against r²SCAN": {"on_each_member's_sign": {"agree": 3, "disagree": 0}, "on_each_pair's_order": {"agree": 2, "disagree": 0, "too_close_to_tell": 1}, "mean_difference": -0.00667, "mean_absolute_difference_as_percent_of_the_mean_size": 0.0, "mean_absolute_difference_in_changes_between_members_as_percent_of_their_mean_size": 16.7}, "PBEsol against r²SCAN": {"on_each_member's_sign": {"agree": 3, "disagree": 0}, "on_each_pair's_order": {"agree": 2, "disagree": 0, "too_close_to_tell": 1}, "mean_difference": 0.0167, "mean_absolute_difference_as_percent_of_the_mean_size": 0.0, "mean_absolute_difference_in_changes_between_members_as_percent_of_their_mean_size": 15.3}}}, {"quantity": "shift from free N2H4's N bonded to 2 H and N, in eV", "methods_and_checks": ["Plane-wave PAW DFT in VASP 6.6.1, as the difference of total energies with and without a core hole, corrected on a surface for the hole's periodic images. Each functional takes the same structure, which r²SCAN+rVV10 in our DFT code relaxed, mostly from a learned potential's proposal. Each element's binding energies are tied to one measured line, so the functionals' agreement on their size shows little, and it's their changes between members that test them. The runs have a frozen core, and on our test molecules r²SCAN's 2p shifts of Al, Si, P and S were on average 6 to 7% larger than all-electron PySCF's, by up to 0.6 eV, and some metals' were off by as large a share or more. A small shift whose initial- and final-state parts nearly cancel can be off by a larger one. A member with unlike atoms of an element gives the sort that its note names. Unless the quantity names an element, that atom can be of another element from one member to the next, as the one that binds comes first. Outside metals each face has its own zero, its vacuum level, so a change of binding energy between faces includes that of their potentials, and spectra wouldn't show it as it stands. Members can differ in their site and coverage, and their own records have the known errors."], "members": [{"member": "bare Ru(0001)", "note": "1s of N in N2H4, bonded to 2 H and N, and to Ru of the surface; counted from free N2H4's N bonded to 2 H and N", "r²SCAN": 0.14, "RPBE": -0.09, "PBEsol": 0.18}, {"member": "Ru(0001), with a full layer of H in fcc hollows", "note": "1s of N in N2H4, bonded to 2 H and N, and to Ru of the surface; counted from free N2H4's N bonded to 2 H and N", "r²SCAN": -0.62, "RPBE": -0.73, "PBEsol": -0.58}, {"member": "Ru(0001), with a quarter layer of O in hcp hollows (2×2)", "note": "1s of N in N2H4, bonded to 2 H and N, and to Ru of the surface; counted from free N2H4's N bonded to 2 H and N", "r²SCAN": -0.34, "RPBE": -0.46, "PBEsol": -0.27}], "agreement": {"margin": 0.1, "all methods": {"on_each_member's_sign": {"agree": 2, "disagree": 0, "too_close_to_tell": 1}, "on_each_pair's_order": {"agree": 3, "disagree": 0}}, "RPBE against r²SCAN": {"on_each_member's_sign": {"agree": 2, "disagree": 0, "too_close_to_tell": 1}, "on_each_pair's_order": {"agree": 3, "disagree": 0}, "mean_difference": -0.153, "mean_absolute_difference_as_percent_of_the_mean_size": 41.8, "mean_absolute_difference_in_changes_between_members_as_percent_of_their_mean_size": 15.8}, "PBEsol against r²SCAN": {"on_each_member's_sign": {"agree": 3, "disagree": 0}, "on_each_pair's_order": {"agree": 3, "disagree": 0}, "mean_difference": 0.05, "mean_absolute_difference_as_percent_of_the_mean_size": 13.6, "mean_absolute_difference_in_changes_between_members_as_percent_of_their_mean_size": 3.9}}}, {"quantity": "shift from the substrate's own line, of a surface atom that the species has changed, in eV", "methods_and_checks": ["Plane-wave PAW DFT in VASP 6.6.1, as the difference of total energies with and without a core hole, corrected on a surface for the hole's periodic images. Each functional takes the same structure, which r²SCAN+rVV10 in our DFT code relaxed, mostly from a learned potential's proposal. Each element's binding energies are tied to one measured line, so the functionals' agreement on their size shows little, and it's their changes between members that test them. The runs have a frozen core, and on our test molecules r²SCAN's 2p shifts of Al, Si, P and S were on average 6 to 7% larger than all-electron PySCF's, by up to 0.6 eV, and some metals' were off by as large a share or more. A small shift whose initial- and final-state parts nearly cancel can be off by a larger one. A member with unlike atoms of an element gives the sort that its note names. Unless the quantity names an element, that atom can be of another element from one member to the next, as the one that binds comes first. Outside metals each face has its own zero, its vacuum level, so a change of binding energy between faces includes that of their potentials, and spectra wouldn't show it as it stands. Members can differ in their site and coverage, and their own records have the known errors."], "members": [{"member": "bare Ru(0001)", "note": "3d5/2 of surface Ru bonded to 9 Ru, and to N of the species", "r²SCAN": -0.17, "RPBE": -0.17, "PBEsol": -0.14}, {"member": "Ru(0001), with a full layer of H in fcc hollows", "note": "3d5/2 of surface Ru bonded to 3 H and 9 Ru, and to N of the species", "r²SCAN": -0.02, "RPBE": -0.02, "PBEsol": -0.02}, {"member": "Ru(0001), with a quarter layer of O in hcp hollows (2×2)", "note": "3d5/2 of surface Ru bonded to 9 Ru, and to N of the species", "r²SCAN": -0.29, "RPBE": -0.27, "PBEsol": -0.25}], "agreement": {"margin": 0.1, "all methods": {"on_each_member's_sign": {"agree": 2, "disagree": 0, "too_close_to_tell": 1}, "on_each_pair's_order": {"agree": 2, "disagree": 0, "too_close_to_tell": 1}}, "RPBE against r²SCAN": {"on_each_member's_sign": {"agree": 2, "disagree": 0, "too_close_to_tell": 1}, "on_each_pair's_order": {"agree": 2, "disagree": 0, "too_close_to_tell": 1}, "mean_difference": 0.00667, "mean_absolute_difference_as_percent_of_the_mean_size": 4.2, "mean_absolute_difference_in_changes_between_members_as_percent_of_their_mean_size": 7.4}, "PBEsol against r²SCAN": {"on_each_member's_sign": {"agree": 2, "disagree": 0, "too_close_to_tell": 1}, "on_each_pair's_order": {"agree": 3, "disagree": 0}, "mean_difference": 0.0233, "mean_absolute_difference_as_percent_of_the_mean_size": 14.6, "mean_absolute_difference_in_changes_between_members_as_percent_of_their_mean_size": 14.8}}}]}